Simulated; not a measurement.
{"formula": "Ti12CuSn3", "space_group": "Pmmm", "property": "orbital make-up of the electronic states", "method": {"name": "r²SCAN, with Löwdin's projections of the states", "program": "our DFT code", "known_error": "In our tests on 61 crystals, our DFT code and VASP agreed within 0.05 eV on a centre and 1 point on a share nine times in ten, but another choice of orbitals often changes a share by 10 to 60% of itself, and typically moves a centre by 0.1 eV, or by 0.3 for an early metal's d and 0.7 for a metal's p."}, "notes": ["Our DFT code projects the states on free atoms' orbitals, made orthogonal by Löwdin's method, and our own script averages over energy, so counts and shares are approximate.", "A shell's centre is the mean energy of the middle 80% of its filled states, over all its element's atoms, and its marks are the means around their 10% and 90% points. Its count includes its share of the bonds, so a formally empty shell has one too.", "Energies are from the Fermi level, and states are counted down to −12 eV, or −17 for Ti 3d, Sn 5s and Sn 5p. A shell may have gaps between its marks, so its centre is a mean and needn't be a level. Weight in a distant band can pull a mark far out, and the centre too.", "Densities of states are of both spins, and are converged to about 5%, except beside narrow peaks and in dips. Those at the Fermi level are averaged over about 0.1 eV, so beside a steep edge they take in its tail.", "The rest of the states lies in shells that aren't named, such as most elements' outer s, or in no orbital, as between the atoms. Most metals' empty p shells aren't projected on, so their neighbours' counts and shares take in part of that weight.", "These states are calculated without spin–orbit coupling, which would split Sn 5p.", "The remaining notes are on the crystal's structure and ground state.", "r²SCAN can give a metal moments that are too large, or that the real one lacks, and can choose the wrong order."], "caution": "The crystal's structure or ground state is in some doubt; see the notes after the results.", "values": {"filled_shells": {"Ti 3d": {"electrons_per_atom": 3.0, "centre_eV": -1.25, "lower_mark_eV": -3.4, "upper_mark_eV": -0.3}, "Cu 3d": {"electrons_per_atom": 9.6, "centre_eV": -3.33, "lower_mark_eV": -3.6, "upper_mark_eV": -2.7}, "Sn 5s": {"electrons_per_atom": 1.3, "centre_eV": -8.38, "lower_mark_eV": -9.0, "upper_mark_eV": -5.9}, "Sn 5p": {"electrons_per_atom": 3.3, "centre_eV": -3.13, "lower_mark_eV": -4.7, "upper_mark_eV": -1.4}}, "states_at_the_fermi_level_per_eV_per_atom": 0.98, "mean_states_per_eV_per_atom_in_ranges_from_the_fermi_level": {"−1.5 to 0 eV": 1.23, "−0.3 to 0 eV": 0.89, "0 to 0.3 eV": 1.14, "0 to 1.5 eV": 0.98}, "shares_at_the_fermi_level_percent": {"Ti 3d": 85, "Sn 5p": 4, "Cu 3d": 1, "the rest": 10}, "states_at_the_fermi_level_per_eV_per_atom_of_its_element": {"Ti 3d": 1.12, "Cu 3d": 0.1, "Sn 5s": 0.018, "Sn 5p": 0.2}}, "structure": {"cell": {"a": 5.178, "b": 5.197, "c": 10.345}, "sites": [["Ti", "2i", 0.2591, 0, 0], ["Ti", "2j", 0.2485, 0, 0.5], ["Ti", "2r", 0, 0.5, 0.1168], ["Ti", "2r", 0, 0.5, 0.3716], ["Ti", "4v", 0.5, 0.2567, 0.2388], ["Cu", "1f", 0.5, 0.5, 0], ["Sn", "1h", 0.5, 0.5, 0.5], ["Sn", "2q", 0, 0, 0.2499]], "relaxed_in": "r²SCAN", "starting_structure": "a calculated one from the Alexandria database"}, "ground_state": {"method": "r²SCAN", "program": "our DFT code", "energy_above_hull_meV_per_atom": 35, "magnetic_order": "antiferromagnetic", "kind_of_order_is_decided_in_this_method": false}, "notes_on_the_results": {"notes": ["Within 1.5 eV of the Fermi level the density of states, per eV and atom and averaged over about 0.1 eV, is highest (1.47) at −1.25 eV. It stays above half of that from −1.63 to +0.97 eV, which reaches beyond those 1.5 eV. Within 1.5 eV of the Fermi level it is lowest (0.52) at +1.10 eV.", "The remaining notes are on the crystal's structure and ground state.", "The magnetic order is undecided, since the lowest states are too close to rank with confidence."]}, "run_times": {"this_property": ["Our DFT code, r²SCAN single point with density of states (32 atoms, 112 k-points, 637-point k-mesh for the density of states, spin-polarised): 11 min on 16 vCPUs (Intel Xeon)."]}}